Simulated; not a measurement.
{"formula": "LiIO3", "space_group": "P6_3", "property": "relaxed structure and ground state", "method": {"name": "r²SCAN0", "program": "dft", "in_general": "The crystal is relaxed with density functional theory in a plane-wave PAW code, using r²SCAN0, a hybrid of r²SCAN with a quarter of exact exchange, with spin. DFT starts from a learned potential's guess (PET-MAD or PET-OMat) where that lies near the starting structure, and from the starting structure too where the guess goes far. A few collinear magnetic orders are tried wherever a moment survives, and the relaxation keeps the starting symmetry unless such an order lowers it. All this is at 0 K, for perfectly ordered crystals, without zero-point energy, spin–orbit coupling, a Hubbard U or long-range dispersion forces. Here r²SCAN relaxes each crystal first and searches its magnetic orders. r²SCAN0 then relaxes it again on a coarser k-mesh, and its energy is corrected to the usual mesh by the change that r²SCAN shows between the two. In HSE06, where we tested it, that leaves an error of about 2 meV per atom in an insulator, and up to 20 in a metal. Where both functionals give a crystal no moments and a gap of over 0.15 eV, and r²SCAN shows that the coarser mesh displaces its structure, that is corrected in the same way."}, "structure": {"cell": {"a": 5.449, "c": 5.092}, "sites": [["Li", "2a", 0, 0, 0], ["I", "2b", "1/3", "2/3", 0.0712], ["O", "6c", 0.1007, 0.758, 0.2374]], "relaxed_in": "r²SCAN0", "starting_structure": "a measured one from the Crystallography Open Database", "before_relaxation": {"space_group": "P6_3", "cell": {"a": 5.478, "c": 5.17}, "sites": [["Li", "2a", 0, 0, 0], ["I", "2b", "1/3", "2/3", 0.089], ["O", "6c", 0.094, 0.7515, 0.2542]]}}, "values": {"volume_Å3_per_atom": 13.1, "density_g_per_cm3": 4.61, "formation_energy_eV_per_atom": -0.929, "band_gap_eV": 6.55, "least_direct_gap_eV": 6.61, "magnetic_order": "none"}, "measured": ["Measured at an unlisted temperature: a = 5.478 Å and c = 5.170 Å (Acta Crystallographica 21, 841, 1966; COD 2310421). The relaxed volume is 2.5% smaller. In the measured cell, the relaxed fractional coordinates put every atom within 0.08 Å of its measured place."], "notes_on_the_results": {"notes": ["Relaxed LiIO₃: space group P6_3, 10 atoms in the primitive cell, 13.10 Å³ per atom, 4.61 g/cm³", "Neighbours: Li has 6 O (3 at 2.06 and 3 at 2.13 Å) [LiO₆ octahedron, angles 85 to 93°]. I has 3 O at 1.79 Å [IO₃ trigonal pyramid]. O has 1 I at 1.79 Å and 2 Li at 2.06 and 2.13 Å. The shortest Li–Li distance is 2.55 Å.", "Formation energy: −0.929 eV per atom, from bcc Li (space group Im-3m), solid I₂ (space group Cmce) and O₂ molecules.", "Magnetism: no moments.", "r²SCAN had relaxed the crystal to 13.36 Å³ per atom.", "Band gap (r²SCAN0): 6.55 eV, indirect, from a point near k = (0, 0, 0.25) to K. The least direct gap is 6.61 eV, at a point near k = (0.33, 0.33, 0.06). On this structure r²SCAN's gap is 4.50 eV, from a point near k = (0.23, 0.06, 0) to K, and its least direct gap is 4.60 eV. Here k is in the reciprocal axes of the conventional cell."]}, "run_times": {"this_calculation": ["r²SCAN single point, 4 runs (10 atoms): from 3 s (3×3×3 k-mesh) to 22 s (5×5×5 k-mesh, spin-polarised) on 4 vCPUs, summing to 41 s.", "r²SCAN relaxation (10 atoms, 5×5×5 k-mesh, 6 steps): 4 s on one H100 GPU.", "r²SCAN0 relaxation (10 atoms, 3×3×3 k-mesh, 6 steps): 47 s on 16 vCPUs (Intel Xeon).", "r²SCAN single point with band energies, 3 runs (10 atoms, 5×5×5 k-mesh): from 7 s (bands at 30 k-points) to 14 s (bands at 74 k-points) on 4 vCPUs (Intel Xeon), summing to 30 s.", "r²SCAN0 single point with band energies (10 atoms, 4×4×4 k-mesh, bands at 4 k-points): 63 s on 16 vCPUs (Intel Xeon).", "Together these used 34 vCPU-minutes and 4 s of an H100."]}}